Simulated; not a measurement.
{"formula": "SrBr2·H2O", "space_group": "Pnma", "property": "band gap", "method": {"name": "HSE06, without phonons or spin–orbit coupling, but for the values that name the coupling", "program": "dft"}, "notes": ["The change that spin–orbit coupling makes to the gap is from HSE06 made self-consistent with it."], "values": {"band_gap_eV": 5.52, "gap_type": "direct", "valence_top_at": "Γ", "conduction_bottom_at": "Γ", "least_direct_gap_eV": 5.52, "band_gap_with_spin_orbit_eV": 5.39, "least_direct_gap_with_spin_orbit_eV": 5.39}, "structure": {"cell": {"a": 11.464, "b": 4.31, "c": 9.227}, "sites": [["Sr", "4c", 0.19, 0.25, 0.1141], ["O", "4c", 0.1745, 0.25, 0.6127], ["H", "4c", 0.1188, 0.25, 0.6922], ["H", "4c", 0.126, 0.25, 0.5264], ["Br", "4c", 0.3847, 0.25, 0.848], ["Br", "4c", 0.3985, 0.25, 0.3848]], "relaxed_in": "r²SCAN", "starting_structure": "a calculated one from the Materials Project"}, "ground_state": {"method": "r²SCAN", "program": "dft", "energy_above_hull_meV_per_atom": 0, "band_gap_eV": 5.03, "magnetic_order": "none"}, "notes_on_the_results": {"on_the_method": {"known_error": "In our tests on crystals other than halides to which it gave 4 to 6 eV, HSE06 missed 14 measured band gaps by 0.4 eV on average, nearly always too narrow, and 28 edges of absorption by as much, either way."}}, "run_times": {"this_property": ["HSE06 single point with band energies, 2 runs (24 atoms, bands at 4 k-points): 23 s (12 k-points) and 23 s (8 k-points) on 16 vCPUs (AMD EPYC).", "r²SCAN+SOC single point with band energies (24 atoms, 16 k-points, with a search for the band edges over many further k-points): 17 s on 16 vCPUs (AMD EPYC).", "HSE06+SOC single point (24 atoms, 8 k-points): 49 s on 16 vCPUs (AMD EPYC).", "Together these used 30 vCPU-minutes."]}}